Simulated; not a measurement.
{"formula": "Sc3MnZn2", "space_group": "P4/mmm", "property": "orbital make-up of the electronic states", "method": {"name": "r²SCAN, with Löwdin's projections of the states", "program": "our DFT code", "known_error": "In our tests on 61 crystals, our DFT code and VASP agreed within 0.05 eV on a centre and 1 point on a share nine times in ten, but another choice of orbitals often changes a share by 10 to 60% of itself, and typically moves a centre by 0.1 eV, or by 0.3 for an early metal's d and 0.7 for a metal's p."}, "notes": ["Our DFT code projects the states on free atoms' orbitals, made orthogonal by Löwdin's method, and our own script averages over energy, so counts and shares are approximate.", "A shell's centre is the mean energy of the middle 80% of its filled states, over all its element's atoms, and its marks are the means around their 10% and 90% points. Its count includes its share of the bonds, so a formally empty shell has one too.", "In our tests against measurement (in arXiv:1505.05245 and arXiv:2007.11150), r²SCAN put the d states of Zn and Cd 1.6 to 3.2 eV too high.", "Energies are from the Fermi level, and states are counted down to −12 eV, or −17 for Sc 3d and Zn 3d. A shell may have gaps between its marks, so its centre is a mean and needn't be a level. Weight in a distant band can pull a mark far out, and the centre too.", "Densities of states are of both spins, and are converged to about 5%, except beside narrow peaks and in dips. Those at the Fermi level are averaged over about 0.1 eV, so beside a steep edge they take in its tail.", "The rest of the states lies in shells that aren't named, such as most elements' outer s, or in no orbital, as between the atoms. Most metals' empty p shells aren't projected on, so their neighbours' counts and shares take in part of that weight.", "The d shell of Sc is wide enough to take in part of the neighbours' states, so its weight in the filled states and at the Fermi level can be too high.", "The remaining notes are on the crystal's structure and ground state.", "r²SCAN can give a metal moments that are too large, or that the real one lacks, and can choose the wrong order."], "caution": "The crystal's structure or ground state is in some doubt; see the notes after the results.", "structure": {"cell": {"a": 3.354, "c": 10.027}, "sites": [["Sc", "1a", 0, 0, 0], ["Sc", "2g", 0, 0, 0.3316], ["Mn", "1d", 0.5, 0.5, 0.5], ["Zn", "2h", 0.5, 0.5, 0.1663]], "relaxed_in": "r²SCAN", "starting_structure": "a calculated one from the Alexandria database"}, "values": {"filled_shells": {"Sc 3d": {"electrons_per_atom": 2.1, "centre_eV": -1.48, "lower_mark_eV": -4.1, "upper_mark_eV": -0.2}, "Mn 3d": {"electrons_per_atom": 5.6, "centre_eV": -3.01, "lower_mark_eV": -3.7, "upper_mark_eV": -1.1}, "Zn 3d": {"electrons_per_atom": 9.9, "centre_eV": -7.2, "lower_mark_eV": -7.3, "upper_mark_eV": -7.1}}, "states_at_the_fermi_level_per_eV_per_atom": 0.98, "mean_states_per_eV_per_atom_in_ranges_from_the_fermi_level": {"−1.5 to 0 eV": 0.74, "−0.3 to 0 eV": 0.87, "0 to 0.3 eV": 1.03, "0 to 1.5 eV": 0.88}, "shares_at_the_fermi_level_percent": {"Sc 3d": 62, "Mn 3d": 18, "Zn 3d": 1, "the rest": 20}, "states_at_the_fermi_level_per_eV_per_atom_of_its_element": {"Sc 3d": 1.21, "Mn 3d": 1.07, "Zn 3d": 0.02}}, "ground_state": {"method": "r²SCAN", "program": "our DFT code", "energy_above_hull_meV_per_atom": 30, "magnetic_order": "antiferromagnetic", "kind_of_order_is_decided_in_this_method": false}, "notes_on_the_results": {"notes": ["Within 1.5 eV of the Fermi level the density of states, per eV and atom and averaged over about 0.1 eV, is highest (1.16) at +1.35 eV. Within 1.5 eV of the Fermi level it is lowest (0.54) at −0.65 eV.", "The remaining notes are on the crystal's structure and ground state.", "The magnetic order is undecided, since the lowest states are too close to rank with confidence."]}, "run_times": {"this_property": ["Our DFT code, r²SCAN single point with density of states (12 atoms, 363 k-points, 1,600-point k-mesh for the density of states, spin-polarised): 42 s on 16 vCPUs (AMD EPYC)."]}}